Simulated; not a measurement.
{"formula": "SrMoO4", "space_group": "I4_1/a", "property": "relaxed structure and ground state", "method": {"name": "vdW-DF-cx", "program": "VASP 6.6.1", "in_general": "The crystal is relaxed with density functional theory in VASP, a plane-wave PAW code, using vdW-DF-cx, a nonlocal van der Waals functional, with spin. DFT starts from a learned potential's guess (PET-MAD or PET-OMat) where that lies near the starting structure, and from the starting structure too where the guess goes far. A few collinear magnetic orders are tried wherever a moment survives, and the relaxation keeps the starting symmetry unless such an order lowers it. All this is at 0 K, for perfectly ordered crystals, without zero-point energy, spin–orbit coupling or a Hubbard U. VASP gives the energies, forces and stresses, and our own optimiser moves the atoms and the cell, with the stress corrected for the finite cutoff."}, "values": {"volume_Å3_per_atom": 14.49, "density_g_per_cm3": 4.73, "formation_energy_eV_per_atom": -2.659, "band_gap_eV": 3.69, "least_direct_gap_eV": 3.69, "magnetic_order": "none"}, "structure": {"origin_choice": 2, "cell": {"a": 5.395, "c": 11.951}, "sites": [["Sr", "4a", 0, 0.25, 0.125], ["Mo", "4b", 0, 0.25, 0.625], ["O", "16f", 0.1395, 0.0125, 0.7071]], "relaxed_in": "vdW-DF-cx", "starting_structure": "a measured one from the Crystallography Open Database", "before_relaxation": {"space_group": "I4_1/a", "origin_choice": 2, "cell": {"a": 5.395, "c": 12.026}, "sites": [["Sr", "4a", 0, 0.25, 0.125], ["Mo", "4b", 0, 0.25, 0.625], ["O", "16f", 0.1354, 0.0127, 0.7067]]}}, "measured": ["Measured at an unlisted temperature: a = 5.395 Å and c = 12.026 Å (Bernuy-Lopez et al., Chemistry of Materials, 2007; COD 4001303). The relaxed volume is 0.6% smaller. In the measured cell, the relaxed fractional coordinates put every atom within 0.03 Å of its measured place."], "notes_on_the_results": {"notes": ["Relaxed SrMoO₄: space group I4_1/a, 12 atoms in the primitive cell, 14.49 Å³ per atom, 4.73 g/cm³", "Neighbours: Sr has 8 O (4 at 2.57 and 4 at 2.60 Å) [SrO₈ triangular dodecahedron]. Mo has 4 O at 1.78 Å [MoO₄ tetrahedron]. O has 1 Mo at 1.78 Å and 2 Sr at 2.57 and 2.60 Å. The shortest Sr–Mo distance is 3.81 Å.", "Formation energy: −2.659 eV per atom, from fcc Sr (space group Fm-3m), bcc Mo (space group Im-3m) and O₂ molecules.", "Magnetism: no moments survive from a start with parallel spins.", "Band gap (vdW-DF-cx): 3.69 eV, direct, at Γ."]}, "run_times": {"this_calculation": ["VASP, vdW-DF-cx single point, 2 runs (12 atoms): 63 s (32 k-points, spin-polarised, light settings) and 64 s (128 k-points) on 16 vCPUs (Intel Xeon).", "The learned potential PET-OMat, finite-difference Hessian to precondition DFT's relaxation (12 atoms): 9 s on 4 vCPUs (AMD EPYC).", "VASP, vdW-DF-cx relaxation (12 atoms, 32 k-points, 3 steps): 68 s on 16 vCPUs (AMD EPYC).", "VASP, vdW-DF-cx single point with band energies (12 atoms, 75 k-points, bands at 52 k-points): 2.0 min on 16 vCPUs (AMD EPYC).", "Together these used 84 vCPU-minutes."]}}